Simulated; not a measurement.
{"formula": "CuSb2F8", "space_group": "C2/m", "property": "relaxed structure and formation energy", "method": {"name": "r²SCAN+U+rVV10 (U = 3 eV on Cu)", "program": "dft", "known_error": "On oxides, oxysalts and halides of mono- and divalent Cu in our tests, each left out of the fit of its elements' energies, it missed measured formation enthalpies by 0.02 eV per atom on average. Its competing phases and elements may have used any of our builds. Put on one zero, their energies agreed within 0.13 meV per atom in nine of ten, but about one magnetic run in fifty ended in another state."}, "notes": ["A learned potential took the relaxation's first steps, and DFT finished it. No distortion of lower symmetry was looked for, except any that an order of spins or orbitals brings, so the crystal may be unstable against one.", "The values with spin–orbit coupling rest on a further run, with no atom moved and the spins started along c. All the others leave it out.", "The hull is built from a list of measured and predicted phases of these elements, in the same method. Most of those were relaxed by a learned potential and then loosely by DFT, which in a few left the potential's cell as it was.", "The energies of the metals with a U, and of O₂, F₂ and Cl₂, each have a shift that is fitted to measured formation enthalpies.", "A label such as F1 counts that element's sites, in the structure's order.", "The formation energy is relative to Cu's fitted energy, rhombohedral Sb and F₂'s fitted energy.", "Our list of phases has no other structure of this formula, so none was compared.", "Its gap is called direct or indirect in the zone of the magnetic cell, which is twice as large as the crystal's primitive cell and folds its bands.", "In our tests on five chlorides and bromides, the gap in r²SCAN with a U was up to 1.5 eV too narrow. We have tested no fluoride, whose gap may be several eV too narrow.", "r²SCAN+U+rVV10 can choose the wrong magnetic order, or give one to a crystal that really has none."], "caution": "Some of these results are doubtful; see the notes after them.", "structure": {"cell": {"a": 9.624, "b": 7.511, "c": 4.762, "beta": 106.76}, "sites": [["Cu", "2a", 0, 0, 0], ["Sb", "4i", 0.3002, 0, 0.573], ["F", "4i", 0.1164, 0, 0.7554], ["F", "4i", 0.3885, 0, 0.241], ["F", "8j", 0.1552, 0.1685, 0.2985]], "relaxed_in": "r²SCAN+U+rVV10 (U = 3 eV on Cu)", "before_relaxation": {"source": "a calculated one from the Alexandria database", "space_group": "C2/m", "cell": {"a": 9.665, "b": 7.566, "c": 4.939, "beta": 105.1}, "sites": [["Cu", "2a", 0, 0, 0], ["Sb", "4i", 0.2993, 0, 0.5591], ["F", "4i", 0.1227, 0, 0.767], ["F", "4i", 0.3977, 0, 0.244], ["F", "8j", 0.1561, 0.1705, 0.2993]]}}, "values": {"formation_energy_eV_per_atom": -2.251, "energy_above_hull_meV_per_atom": 72, "band_gap_eV": 2.18, "gap_is_direct": false, "least_direct_gap_eV": 2.22, "density_g_per_cm3": 4.63, "volume_Å3_per_atom": 14.98, "magnetic_order": "antiferromagnetic", "kind_of_order_is_decided_in_this_method": true, "net_moment_μB_per_formula_unit": 0.0, "formation_energy_with_spin_orbit_eV_per_atom": -2.242, "band_gap_with_spin_orbit_eV": 2.18, "dimensions_of_bonding": 1, "is_polar": false, "nearest_neighbours_Å": {"Cu–F": 1.83, "Sb–F": 2.0}, "neighbours": {"Cu": "6 F (2 at 1.83 and 4 at 2.15 Å, the nearest two 180° apart) [CuF₆ octahedron, uneven bonds, angles 72 to 108°]", "Sb": "6 F (4 at 2.00 to 2.18 and 2 at 2.57 Å) [1 more F at 2.87 Å]", "F1": "1 Cu at 1.83 Å and 1 Sb at 2.18 Å (Cu–F–Sb 165°)", "F2": "1 Sb at 2.00 Å", "F3": "2 Sb at 2.05 and 2.57 Å and 1 Cu at 2.15 Å"}, "shortest_distances_of_other_pairs_Å": {"Cu–Sb": 3.35, "Sb–Sb": 3.89}, "lowest_mixture_of_other_formulas": [{"formula": "SbF3", "space_group": "Ama2", "share_of_atoms": 0.727, "formation_energy_eV_per_atom": -2.488, "structure_is_from": "the Materials Project"}, {"formula": "CuF2", "space_group": "P2_1/c", "share_of_atoms": 0.273, "formation_energy_eV_per_atom": -1.88, "structure_is_from": "the Materials Project"}], "energy_above_that_mixture_meV_per_atom": 72}, "notes_on_the_results": {"notes": ["The lowest orders that were compared lie within 1 meV per magnetic atom of each other, so in this method the crystal would order only below about 10 K, if at all, unless other pairs of spins couple more strongly.", "Through its 6 F, Cu shares edges with 2 Sb, and corners with 6 Sb. Through its 6 F, Sb shares edges with 1 Cu and 2 Sb, and corners with 3 Cu.", "The strongest bonds, judged by their lengths, form chains, and the shortest contact between those is F–F at 2.55 Å.", "Occupations of the d shells' natural orbitals, out of 1 for each spin, with U = 3 eV on Cu: Cu, majority 1.00, 0.99 × 3, 0.98 and minority 1.00 × 2, 0.99 × 2, 0.21.", "The electrons with a U may settle in several states, and this is the lowest that a search found in this cell."]}, "run_times": {"relaxation_and_ground_state": ["The learned potential PET-MAD, first guess at the structure, which DFT may not use (11 atoms): 12 s on 4 vCPUs (Intel Xeon).", "r²SCAN+U+rVV10 single point, 7 runs: from 7 s (11 atoms, 60 k-points, light settings) to 14 s (22 atoms, 18 k-points, spin-polarised, light settings) on 4 vCPUs (AMD EPYC), summing to 82 s.", "r²SCAN+U+rVV10 single point, 5 runs (22 atoms, spin-polarised, light settings): from 7 s to 12 s (both of those: 32 k-points) on 16 vCPUs (AMD EPYC), summing to 45 s.", "r²SCAN+U+rVV10 search for the lowest filling of the orbitals, 2 runs (spin-polarised, light settings): 13 s (11 atoms, 18 k-points) and 25 s (22 atoms, 12 k-points) on 4 vCPUs (AMD EPYC).", "r²SCAN+U+rVV10 relaxation, 4 runs (spin-polarised): from 15 s (11 atoms, 60 k-points, 8 steps) to 23 s (22 atoms, 128 k-points, 2 steps) on 16 vCPUs (AMD EPYC), summing to 73 s.", "r²SCAN+U+rVV10 single point with band energies, 3 runs (22 atoms, spin-polarised): from 10 s (18 k-points, bands at 13 k-points) to 29 s (128 k-points, bands at 76 k-points) on 16 vCPUs, summing to 62 s.", "r²SCAN+U+rVV10+SOC single point with band energies (22 atoms, 18 k-points, bands at 13 k-points): 24 s on 16 vCPUs (AMD EPYC).", "Together these used 63 vCPU-minutes."]}}